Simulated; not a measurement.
{"material": "amorphous Pr₀.₆Al₀.₄O₁.₅ on GaN", "family": "amorphous insulators on GaN and silicon carbide", "design": {"channel": "GaN", "host": "Pr", "guest": "Al", "share": 0.4, "nitrogen": 0}, "what": "one periodic stack of amorphous Pr₀.₆Al₀.₄O₁.₅ and GaN(0001), with two interfaces", "formula": "Al17Ga120Pr25H18N120O72", "method": "Quenched from the melt with the learned potential PET-MAD, and partly relaxed in r²SCAN (our DFT code) with the channel's inner planes held. The barriers use this stack's line-up, HSE06 edges for the channel, and dielectric-dependent PBE0 edges for the vibrating glass. The channel is two mirrored halves, whose backs are capped with hydrogen and face each other across a gap.", "check_against_measurements": {"summary": "Barriers for holes were compared with 18 photoemission values from three groups, mostly of simple oxides on GaN. A change of insulator within one group's values was 0.63 eV off, against 1.03 eV for predicting no change, but among the metal oxides alone it was hardly better than predicting no change. Barriers for electrons failed the same check (1.6 eV off, no better than no change), and oxynitrides, the interface's own dipole and the other properties are unchecked.", "properties": {"barrier for holes": {"bar": "missed, with an error in a change of 0.63 eV, where 0.5 was allowed and predicting no change gives 1.03", "least_change_taken_as_resolved": "0.65 eV"}}, "failed": {"barrier for electrons": "an error in a change of 1.63 eV, against a bar of 0.50 and 1.60 for predicting no change"}}, "known_limit": "Against 12 measured cases on GaN and SiC, ten of this method's conduction edges were within about 0.8 eV, as often high as low. MgO's was about 3 eV too low, and that of an oxide of Al and Ti 1.5 eV too high. So a change in the barrier for electrons between insulators was no better than predicting none. Where our DFT code holds a lanthanide's 4f shell in the core, it uses pslibrary's PAW files with an added f projector. That projector was set by agreement with VASP, so a repeat in VASP isn't wholly independent.", "caveats": ["The learned potential treated Pr as La. DFT has Pr with its 4f shell in the core, so the edges leave out any 4f levels.", "By our own rule, a cell is partly crystallised if its cations' strongest Bragg peak is over half a perfect crystal's. Glassy ones have 0.15 to 0.4 of it, and some lie between.", "The hybrid's gaps of these glasses can miss those of real films by about 2 eV either way. Silica's is 9.9 eV against a measured 8.9 (Afanas'ev and Stesmans, 2000), and MgO's barriers on GaN are 2.3 eV for holes and 0.1 for electrons, against a measured 1.2 and 2.8 (Supardan and colleagues, 2019)."], "quench_ps": 13.8, "partly_crystallised": false, "strongest_bragg_peak_of_the_cations": 0.252, "barriers_ev": {"electrons": 1.575, "holes": 1.019}, "r2scan_gap_at_one_k_point_ev": 2.391, "largest_force_left_ev_angstrom": 0.104, "structure_from_learned_potential": {"lattice_angstrom": [[9.567, 5.524, 0.0], [-9.567, 5.524, 0.0], [0.0, 0.0, 46.669]], "sites_fractional": [["Ga", 0.0032, 0.504, 0.5906], ["Ga", 0.1723, 0.8387, 0.5969], ["Ga", 0.0004, 0.9951, 0.6001], ["Ga", 0.1709, 0.345, 0.6032], ["Ga", 0.339, 0.6734, 0.6037], ["Ga", 0.3307, 0.169, 0.6027], ["Ga", 0.5069, 0.5046, 0.606], ["Ga", 0.6692, 0.8346, 0.6021], ["Ga", 0.504, 0.0047, 0.6], ["Ga", 0.671, 0.335, 0.6003], ["Ga", 0.8383, 0.6673, 0.6011], ["Ga", 0.8357, 0.1654, 0.6014], ["N", 0.1731, 0.6695, 0.5864], ["N", 0.3378, 0.0075, 0.5864], ["N", 0.1641, 0.1721, 0.5886], ["N", 0.3411, 0.5073, 0.5897], ["N", 0.5024, 0.8353, 0.5876], ["N", 0.5019, 0.3367, 0.589], ["N", 0.6707, 0.667, 0.5887], ["N", 0.8359, 0.0004, 0.5875], ["N", 0.6717, 0.1685, 0.587], ["N", 0.8353, 0.5026, 0.5856], ["N", 0.0022, 0.8317, 0.5856], ["N", 0.0012, 0.3347, 0.5869], ["Ga", 0.1706, 0.6692, 0.5439], ["Ga", 0.3352, 0.0028, 0.545], ["Ga", 0.1666, 0.1675, 0.5463], ["Ga", 0.3354, 0.5013, 0.547], ["Ga", 0.5006, 0.8333, 0.5459], ["Ga", 0.4995, 0.3343, 0.5467], ["Ga", 0.6661, 0.6661, 0.5465], ["Ga", 0.8331, 0.9993, 0.5457], ["Ga", 0.6673, 0.1667, 0.5454], ["Ga", 0.8309, 0.5004, 0.5438], ["Ga", 0.9993, 0.833, 0.5445], ["Ga", 0.0002, 0.3302, 0.5445], ["N", 0.0, 0.5, 0.5318], ["N", 0.1667, 0.8333, 0.5318], ["N", 0.0, 0.0, 0.5318], ["N", 0.1667, 0.3333, 0.5318], ["N", 0.3333, 0.6667, 0.5318], ["N", 0.3333, 0.1667, 0.5318], ["N", 0.5, 0.5, 0.5318], ["N", 0.6667, 0.8333, 0.5318], ["N", 0.5, 0.0, 0.5318], ["N", 0.6667, 0.3333, 0.5318], ["N", 0.8333, 0.6667, 0.5318], ["N", 0.8333, 0.1667, 0.5318], ["Ga", 0.0, 0.5, 0.4899], ["Ga", 0.1667, 0.8333, 0.4899], ["Ga", 0.0, 0.0, 0.4899], ["Ga", 0.1667, 0.3333, 0.4899], ["Ga", 0.3333, 0.6667, 0.4899], ["Ga", 0.3333, 0.1667, 0.4899], ["Ga", 0.5, 0.5, 0.4899], ["Ga", 0.6667, 0.8333, 0.4899], ["Ga", 0.5, 0.0, 0.4899], ["Ga", 0.6667, 0.3333, 0.4899], ["Ga", 0.8333, 0.6667, 0.4899], ["Ga", 0.8333, 0.1667, 0.4899], ["N", 0.1667, 0.6667, 0.4762], ["N", 0.3333, 1.0, 0.4762], ["N", 0.1667, 0.1667, 0.4762], ["N", 0.3333, 0.5, 0.4762], ["N", 0.5, 0.8333, 0.4762], ["N", 0.5, 0.3333, 0.4762], ["N", 0.6667, 0.6667, 0.4762], ["N", 0.8333, 1.0, 0.4762], ["N", 0.6667, 0.1667, 0.4762], ["N", 0.8333, 0.5, 0.4762], ["N", 0.0, 0.8333, 0.4762], ["N", 1.0, 0.3333, 0.4762], ["Ga", 0.1667, 0.6667, 0.4342], ["Ga", 0.3333, 1.0, 0.4342], ["Ga", 0.1667, 0.1667, 0.4342], ["Ga", 0.3333, 0.5, 0.4342], ["Ga", 0.5, 0.8333, 0.4342], ["Ga", 0.5, 0.3333, 0.4342], ["Ga", 0.6667, 0.6667, 0.4342], ["Ga", 0.8333, 1.0, 0.4342], ["Ga", 0.6667, 0.1667, 0.4342], ["Ga", 0.8333, 0.5, 0.4342], ["Ga", 0.0, 0.8333, 0.4342], ["Ga", 1.0, 0.3333, 0.4342], ["N", 0.0, 0.5, 0.4205], ["N", 0.1667, 0.8333, 0.4205], ["N", 0.0, 0.0, 0.4205], ["N", 0.1667, 0.3333, 0.4205], ["N", 0.3333, 0.6667, 0.4205], ["N", 0.3333, 0.1667, 0.4205], ["N", 0.5, 0.5, 0.4205], ["N", 0.6667, 0.8333, 0.4205], ["N", 0.5, 0.0, 0.4205], ["N", 0.6667, 0.3333, 0.4205], ["N", 0.8333, 0.6667, 0.4205], ["N", 0.8333, 0.1667, 0.4205], ["Ga", 0.0, 0.5, 0.3786], ["Ga", 0.1667, 0.8333, 0.3786], ["Ga", 0.0, 0.0, 0.3786], ["Ga", 0.1667, 0.3333, 0.3786], ["Ga", 0.3333, 0.6667, 0.3786], ["Ga", 0.3333, 0.1667, 0.3786], ["Ga", 0.5, 0.5, 0.3786], ["Ga", 0.6667, 0.8333, 0.3786], ["Ga", 0.5, 0.0, 0.3786], ["Ga", 0.6667, 0.3333, 0.3786], ["Ga", 0.8333, 0.6667, 0.3786], ["Ga", 0.8333, 0.1667, 0.3786], ["N", 0.1667, 0.6667, 0.3649], ["N", 0.3333, 1.0, 0.3649], ["N", 0.1667, 0.1667, 0.3649], ["N", 0.3333, 0.5, 0.3649], ["N", 0.5, 0.8333, 0.3649], ["N", 0.5, 0.3333, 0.3649], ["N", 0.6667, 0.6667, 0.3649], ["N", 0.8333, 1.0, 0.3649], ["N", 0.6667, 0.1667, 0.3649], ["N", 0.8333, 0.5, 0.3649], ["N", 0.0, 0.8333, 0.3649], ["N", 1.0, 0.3333, 0.3649], ["H", 0.3333, 1.0, 0.343], ["H", 0.1667, 0.1667, 0.343], ["H", 0.3333, 0.5, 0.343], ["H", 0.5, 0.8333, 0.343], ["H", 0.6667, 0.6667, 0.343], ["H", 0.6667, 0.1667, 0.343], ["H", 0.8333, 0.5, 0.343], ["H", 0.0, 0.8333, 0.343], ["H", 1.0, 0.3333, 0.343], ["Ga", 0.0082, 0.4978, 0.9996], ["Ga", 0.1674, 0.8308, 0.0015], ["Ga", 0.9911, 0.0002, 0.0002], ["Ga", 0.1604, 0.3292, 0.0102], ["Ga", 0.3334, 0.6704, 0.9986], ["Ga", 0.3231, 0.1572, 0.9984], ["Ga", 0.488, 0.4906, 0.9999], ["Ga", 0.6633, 0.8304, 0.9989], ["Ga", 0.4963, 0.0, 0.9991], ["Ga", 0.656, 0.3306, 0.9992], ["Ga", 0.8385, 0.6634, 0.9979], ["Ga", 0.826, 0.1655, 0.0015], ["N", 0.167, 0.6645, 0.0145], ["N", 0.3306, 0.9983, 0.0146], ["N", 0.1613, 0.1622, 0.0145], ["N", 0.3271, 0.5011, 0.0141], ["N", 0.4992, 0.8329, 0.0132], ["N", 0.4888, 0.3264, 0.0136], ["N", 0.6644, 0.6597, 0.0116], ["N", 0.8255, 0.9975, 0.0143], ["N", 0.6592, 0.1665, 0.0138], ["N", 0.834, 0.4944, 0.0118], ["N", 0.9987, 0.834, 0.0128], ["N", 0.9936, 0.3282, 0.016], ["Ga", 0.1671, 0.6663, 0.0558], ["Ga", 0.3337, 0.0, 0.0557], ["Ga", 0.1667, 0.1634, 0.0568], ["Ga", 0.3353, 0.5032, 0.0567], ["Ga", 0.5004, 0.834, 0.0551], ["Ga", 0.4986, 0.332, 0.0553], ["Ga", 0.6673, 0.6663, 0.0545], ["Ga", 0.832, 0.9994, 0.0558], ["Ga", 0.6647, 0.1664, 0.0555], ["Ga", 0.8333, 0.4992, 0.0546], ["Ga", 0.9997, 0.8329, 0.0552], ["Ga", 0.9968, 0.333, 0.0575], ["N", 0.0, 0.5, 0.0694], ["N", 0.1667, 0.8333, 0.0694], ["N", 0.0, 0.0, 0.0694], ["N", 0.1667, 0.3333, 0.0694], ["N", 0.3333, 0.6667, 0.0694], ["N", 0.3333, 0.1667, 0.0694], ["N", 0.5, 0.5, 0.0694], ["N", 0.6667, 0.8333, 0.0694], ["N", 0.5, 0.0, 0.0694], ["N", 0.6667, 0.3333, 0.0694], ["N", 0.8333, 0.6667, 0.0694], ["N", 0.8333, 0.1667, 0.0694], ["Ga", 0.0, 0.5, 0.1113], ["Ga", 0.1667, 0.8333, 0.1113], ["Ga", 0.0, 0.0, 0.1113], ["Ga", 0.1667, 0.3333, 0.1113], ["Ga", 0.3333, 0.6667, 0.1113], ["Ga", 0.3333, 0.1667, 0.1113], ["Ga", 0.5, 0.5, 0.1113], ["Ga", 0.6667, 0.8333, 0.1113], ["Ga", 0.5, 0.0, 0.1113], ["Ga", 0.6667, 0.3333, 0.1113], ["Ga", 0.8333, 0.6667, 0.1113], ["Ga", 0.8333, 0.1667, 0.1113], ["N", 0.1667, 0.6667, 0.125], ["N", 0.3333, 1.0, 0.125], ["N", 0.1667, 0.1667, 0.125], ["N", 0.3333, 0.5, 0.125], ["N", 0.5, 0.8333, 0.125], ["N", 0.5, 0.3333, 0.125], ["N", 0.6667, 0.6667, 0.125], ["N", 0.8333, 1.0, 0.125], ["N", 0.6667, 0.1667, 0.125], ["N", 0.8333, 0.5, 0.125], ["N", 0.0, 0.8333, 0.125], ["N", 1.0, 0.3333, 0.125], ["Ga", 0.1667, 0.6667, 0.167], ["Ga", 0.3333, 1.0, 0.167], ["Ga", 0.1667, 0.1667, 0.167], ["Ga", 0.3333, 0.5, 0.167], ["Ga", 0.5, 0.8333, 0.167], ["Ga", 0.5, 0.3333, 0.167], ["Ga", 0.6667, 0.6667, 0.167], ["Ga", 0.8333, 1.0, 0.167], ["Ga", 0.6667, 0.1667, 0.167], ["Ga", 0.8333, 0.5, 0.167], ["Ga", 0.0, 0.8333, 0.167], ["Ga", 1.0, 0.3333, 0.167], ["N", 0.0, 0.5, 0.1807], ["N", 0.1667, 0.8333, 0.1807], ["N", 0.0, 0.0, 0.1807], ["N", 0.1667, 0.3333, 0.1807], ["N", 0.3333, 0.6667, 0.1807], ["N", 0.3333, 0.1667, 0.1807], ["N", 0.5, 0.5, 0.1807], ["N", 0.6667, 0.8333, 0.1807], ["N", 0.5, 0.0, 0.1807], ["N", 0.6667, 0.3333, 0.1807], ["N", 0.8333, 0.6667, 0.1807], ["N", 0.8333, 0.1667, 0.1807], ["Ga", 0.0, 0.5, 0.2226], ["Ga", 0.1667, 0.8333, 0.2226], ["Ga", 0.0, 0.0, 0.2226], ["Ga", 0.1667, 0.3333, 0.2226], ["Ga", 0.3333, 0.6667, 0.2226], ["Ga", 0.3333, 0.1667, 0.2226], ["Ga", 0.5, 0.5, 0.2226], ["Ga", 0.6667, 0.8333, 0.2226], ["Ga", 0.5, 0.0, 0.2226], ["Ga", 0.6667, 0.3333, 0.2226], ["Ga", 0.8333, 0.6667, 0.2226], ["Ga", 0.8333, 0.1667, 0.2226], ["N", 0.1667, 0.6667, 0.2363], ["N", 0.3333, 1.0, 0.2363], ["N", 0.1667, 0.1667, 0.2363], ["N", 0.3333, 0.5, 0.2363], ["N", 0.5, 0.8333, 0.2363], ["N", 0.5, 0.3333, 0.2363], ["N", 0.6667, 0.6667, 0.2363], ["N", 0.8333, 1.0, 0.2363], ["N", 0.6667, 0.1667, 0.2363], ["N", 0.8333, 0.5, 0.2363], ["N", 0.0, 0.8333, 0.2363], ["N", 1.0, 0.3333, 0.2363], ["H", 0.3333, 1.0, 0.2582], ["H", 0.1667, 0.1667, 0.2582], ["H", 0.3333, 0.5, 0.2582], ["H", 0.5, 0.8333, 0.2582], ["H", 0.6667, 0.6667, 0.2582], ["H", 0.6667, 0.1667, 0.2582], ["H", 0.8333, 0.5, 0.2582], ["H", 0.0, 0.8333, 0.2582], ["H", 1.0, 0.3333, 0.2582], ["O", 0.3753, 0.9199, 0.7962], ["Pr", 0.7393, 0.765, 0.7946], ["Pr", 0.055, 0.894, 0.9369], ["O", 0.4429, 0.1977, 0.7204], ["Pr", 0.4161, 0.7318, 0.8827], ["O", 0.6473, 0.1428, 0.9099], ["O", 0.8202, 0.1858, 0.963], ["Al", 0.0467, 0.4055, 0.725], ["O", 0.7075, 0.3534, 0.6384], ["O", 0.8754, 0.6681, 0.6401], ["O", 0.9421, 0.2762, 0.8135], ["O", 0.6922, 0.2983, 0.7518], ["Al", 0.0798, 0.1055, 0.8341], ["O", 0.343, 0.6847, 0.9582], ["Pr", 0.2125, 0.042, 0.7797], ["O", 0.0933, 0.1618, 0.7987], ["O", 0.7228, 0.4113, 0.8298], ["Al", 0.1576, 0.1917, 0.8946], ["Pr", 0.4973, 0.2654, 0.8366], ["O", 0.1551, 0.0573, 0.7076], ["O", 0.2233, 0.5288, 0.8941], ["O", 0.4657, 0.2286, 0.79], ["Pr", 0.2562, 0.6811, 0.7689], ["Pr", 0.6491, 0.6295, 0.939], ["O", 0.51, 0.5753, 0.7902], ["O", 0.8597, 0.9676, 0.6893], ["Pr", 0.0898, 0.1614, 0.6654], ["Al", 0.2943, 0.2174, 0.7191], ["O", 0.1563, 0.3789, 0.6416], ["O", 0.7032, 0.2478, 0.6894], ["O", 0.6705, 0.9212, 0.8818], ["Al", 0.7893, 0.8663, 0.8682], ["O", 0.7268, 0.7979, 0.7428], ["O", 0.0114, 0.2804, 0.6977], ["O", 0.6832, 0.0134, 0.7248], ["O", 0.4679, 0.8181, 0.7512], ["Pr", 0.9053, 0.3835, 0.6626], ["O", 0.7611, 0.5787, 0.775], ["O", 0.1786, 0.8134, 0.9623], ["O", 0.0083, 0.3125, 0.7576], ["O", 0.3135, 0.1758, 0.6414], ["Al", 0.3939, 0.5502, 0.818], ["O", 0.0483, 0.4714, 0.9624], ["O", 0.2152, 0.5502, 0.723], ["O", 0.4168, 0.4509, 0.8454], ["O", 0.8559, 0.835, 0.9003], ["O", 0.0553, 0.676, 0.8537], ["Al", 0.4922, 0.9072, 0.8197], ["Al", 0.3352, 0.8634, 0.6534], ["O", 0.6735, 0.8376, 0.641], ["Al", 0.0273, 0.8181, 0.6522], ["O", 0.4714, 0.9907, 0.9599], ["Al", 0.451, 0.4462, 0.8825], ["Pr", 0.7212, 0.7121, 0.6737], ["Pr", 0.6758, 0.0109, 0.6725], ["O", 0.2832, 0.1206, 0.9602], ["O", 0.8592, 0.6653, 0.9581], ["Pr", 0.2297, 0.4427, 0.9388], ["Pr", 0.0301, 0.3923, 0.8661], ["O", 0.631, 0.337, 0.9596], ["Al", 0.1986, 0.9191, 0.7061], ["Al", 0.7432, 0.3691, 0.7174], ["O", 0.0256, 0.608, 0.7717], ["Pr", 0.9172, 0.0474, 0.734], ["O", 0.6693, 0.8262, 0.9593], ["Al", 0.8186, 0.1097, 0.8276], ["Al", 0.6429, 0.0687, 0.8771], ["O", 0.4923, 0.0002, 0.6393], ["Pr", 0.5113, 0.2945, 0.6686], ["Pr", 0.3293, 0.5441, 0.6793], ["O", 0.2112, 0.8788, 0.7422], ["O", 0.5764, 0.3907, 0.8834], ["Pr", 0.9343, 0.702, 0.7404], ["O", 0.9735, 0.0093, 0.9613], ["O", 0.1759, 0.0397, 0.8962], ["O", 0.2708, 0.257, 0.7535], ["O", 0.1287, 0.2326, 0.8598], ["O", 0.0359, 0.2236, 0.9133], ["O", 0.5246, 0.5171, 0.646], ["Pr", 0.8163, 0.5748, 0.8659], ["O", 0.7416, 0.7252, 0.845], ["O", 0.3238, 0.3361, 0.6917], ["Pr", 0.845, 0.4146, 0.7893], ["O", 0.5175, 0.6104, 0.8985], ["O", 0.4876, 0.9925, 0.8539], ["O", 0.3268, 0.7033, 0.643], ["O", 0.8975, 0.4504, 0.8927], ["Pr", 0.2138, 0.8879, 0.8641], ["Pr", 0.8391, 0.3787, 0.9378], ["O", 0.193, 0.0364, 0.8319], ["O", 0.2234, 0.4755, 0.8026], ["O", 0.8541, 0.1738, 0.6409], ["O", 0.6697, 0.9907, 0.8084], ["O", 0.1801, 0.8386, 0.6367], ["O", 0.7871, 0.1834, 0.8575], ["O", 0.3373, 0.9177, 0.6883], ["O", 0.0037, 0.9544, 0.6387], ["O", 0.4275, 0.725, 0.8295], ["O", 0.8932, 0.0033, 0.8405], ["Al", 0.5957, 0.8247, 0.7293], ["O", 0.3219, 0.8548, 0.9092], ["Pr", 0.5317, 0.417, 0.7583], ["Pr", 0.8057, 0.0287, 0.9315], ["Pr", 0.5098, 0.0533, 0.7486], ["O", 0.9281, 0.4655, 0.715], ["O", 0.3237, 0.3236, 0.9058], ["O", 0.5428, 0.7423, 0.6956], ["Pr", 0.4558, 0.1766, 0.9288], ["Al", 0.3322, 0.8321, 0.9467], ["O", 0.973, 0.8998, 0.7678], ["Al", 0.0881, 0.3123, 0.7904], ["O", 0.4459, 0.4781, 0.9615], ["O", 0.0344, 0.7956, 0.6893], ["O", 0.6885, 0.4926, 0.7095]]}, "structure_after_r2scan": {"lattice_angstrom": [[9.567, 5.524, 0.0], [-9.567, 5.524, 0.0], [0.0, 0.0, 46.669]], "sites_fractional": [["Ga", 0.0037, 0.5042, 0.5913], ["Ga", 0.1726, 0.8382, 0.5976], ["Ga", 0.0019, 0.9956, 0.6004], ["Ga", 0.1715, 0.3458, 0.6038], ["Ga", 0.34, 0.6733, 0.6039], ["Ga", 0.3318, 0.1695, 0.6034], ["Ga", 0.5086, 0.5044, 0.6066], ["Ga", 0.6698, 0.8338, 0.6025], ["Ga", 0.5049, 0.0041, 0.6007], ["Ga", 0.6725, 0.3353, 0.601], ["Ga", 0.8387, 0.6681, 0.6014], ["Ga", 0.8365, 0.1642, 0.6017], ["N", 0.174, 0.6697, 0.5866], ["N", 0.3384, 0.007, 0.5869], ["N", 0.1655, 0.173, 0.5888], ["N", 0.3421, 0.5072, 0.59], ["N", 0.5033, 0.8354, 0.5877], ["N", 0.5032, 0.3367, 0.5892], ["N", 0.6711, 0.6666, 0.5887], ["N", 0.8369, 0.9997, 0.5875], ["N", 0.6724, 0.1682, 0.5874], ["N", 0.8363, 0.5036, 0.5858], ["N", 0.0035, 0.832, 0.5857], ["N", 0.0018, 0.3349, 0.5871], ["Ga", 0.1707, 0.6693, 0.5443], ["Ga", 0.3354, 0.0029, 0.5455], ["Ga", 0.1668, 0.1678, 0.5467], ["Ga", 0.3358, 0.5014, 0.5473], ["Ga", 0.5007, 0.8335, 0.5462], ["Ga", 0.4996, 0.3344, 0.5471], ["Ga", 0.6661, 0.666, 0.5467], ["Ga", 0.8332, 0.9992, 0.5459], ["Ga", 0.6673, 0.1666, 0.5458], ["Ga", 0.831, 0.5006, 0.5442], ["Ga", 0.9995, 0.833, 0.5448], ["Ga", 0.0003, 0.3303, 0.5449], ["N", 0.0, 0.5, 0.5318], ["N", 0.1667, 0.8333, 0.5318], ["N", 0.0, 0.0, 0.5318], ["N", 0.1667, 0.3333, 0.5318], ["N", 0.3333, 0.6667, 0.5318], ["N", 0.3333, 0.1667, 0.5318], ["N", 0.5, 0.5, 0.5318], ["N", 0.6667, 0.8333, 0.5318], ["N", 0.5, 0.0, 0.5318], ["N", 0.6667, 0.3333, 0.5318], ["N", 0.8333, 0.6667, 0.5318], ["N", 0.8333, 0.1667, 0.5318], ["Ga", 0.0, 0.5, 0.4899], ["Ga", 0.1667, 0.8333, 0.4899], ["Ga", 0.0, 0.0, 0.4899], ["Ga", 0.1667, 0.3333, 0.4899], ["Ga", 0.3333, 0.6667, 0.4899], ["Ga", 0.3333, 0.1667, 0.4899], ["Ga", 0.5, 0.5, 0.4899], ["Ga", 0.6667, 0.8333, 0.4899], ["Ga", 0.5, 0.0, 0.4899], ["Ga", 0.6667, 0.3333, 0.4899], ["Ga", 0.8333, 0.6667, 0.4899], ["Ga", 0.8333, 0.1667, 0.4899], ["N", 0.1667, 0.6667, 0.4762], ["N", 0.3333, 1.0, 0.4762], ["N", 0.1667, 0.1667, 0.4762], ["N", 0.3333, 0.5, 0.4762], ["N", 0.5, 0.8333, 0.4762], ["N", 0.5, 0.3333, 0.4762], ["N", 0.6667, 0.6667, 0.4762], ["N", 0.8333, 1.0, 0.4762], ["N", 0.6667, 0.1667, 0.4762], ["N", 0.8333, 0.5, 0.4762], ["N", 0.0, 0.8333, 0.4762], ["N", 1.0, 0.3333, 0.4762], ["Ga", 0.1667, 0.6667, 0.4342], ["Ga", 0.3333, 1.0, 0.4342], ["Ga", 0.1667, 0.1667, 0.4342], ["Ga", 0.3333, 0.5, 0.4342], ["Ga", 0.5, 0.8333, 0.4342], ["Ga", 0.5, 0.3333, 0.4342], ["Ga", 0.6667, 0.6667, 0.4342], ["Ga", 0.8333, 1.0, 0.4342], ["Ga", 0.6667, 0.1667, 0.4342], ["Ga", 0.8333, 0.5, 0.4342], ["Ga", 0.0, 0.8333, 0.4342], ["Ga", 1.0, 0.3333, 0.4342], ["N", 0.0, 0.5, 0.4205], ["N", 0.1667, 0.8333, 0.4205], ["N", 0.0, 0.0, 0.4205], ["N", 0.1667, 0.3333, 0.4205], ["N", 0.3333, 0.6667, 0.4205], ["N", 0.3333, 0.1667, 0.4205], ["N", 0.5, 0.5, 0.4205], ["N", 0.6667, 0.8333, 0.4205], ["N", 0.5, 0.0, 0.4205], ["N", 0.6667, 0.3333, 0.4205], ["N", 0.8333, 0.6667, 0.4205], ["N", 0.8333, 0.1667, 0.4205], ["Ga", 0.0, 0.5, 0.3786], ["Ga", 0.1667, 0.8333, 0.3786], ["Ga", 0.0, 0.0, 0.3786], ["Ga", 0.1667, 0.3333, 0.3786], ["Ga", 0.3333, 0.6667, 0.3786], ["Ga", 0.3333, 0.1667, 0.3786], ["Ga", 0.5, 0.5, 0.3786], ["Ga", 0.6667, 0.8333, 0.3786], ["Ga", 0.5, 0.0, 0.3786], ["Ga", 0.6667, 0.3333, 0.3786], ["Ga", 0.8333, 0.6667, 0.3786], ["Ga", 0.8333, 0.1667, 0.3786], ["N", 0.1667, 0.6667, 0.3649], ["N", 0.3333, 1.0, 0.3649], ["N", 0.1667, 0.1667, 0.3649], ["N", 0.3333, 0.5, 0.3649], ["N", 0.5, 0.8333, 0.3649], ["N", 0.5, 0.3333, 0.3649], ["N", 0.6667, 0.6667, 0.3649], ["N", 0.8333, 1.0, 0.3649], ["N", 0.6667, 0.1667, 0.3649], ["N", 0.8333, 0.5, 0.3649], ["N", 0.0, 0.8333, 0.3649], ["N", 1.0, 0.3333, 0.3649], ["H", 0.3333, 1.0, 0.343], ["H", 0.1667, 0.1667, 0.343], ["H", 0.3333, 0.5, 0.343], ["H", 0.5, 0.8333, 0.343], ["H", 0.6667, 0.6667, 0.343], ["H", 0.6667, 0.1667, 0.343], ["H", 0.8333, 0.5, 0.343], ["H", 0.0, 0.8333, 0.343], ["H", 1.0, 0.3333, 0.343], ["Ga", 0.01, 0.4982, 0.9992], ["Ga", 0.168, 0.8312, 0.0006], ["Ga", 0.991, 0.0006, 0.9999], ["Ga", 0.1607, 0.3302, 0.0093], ["Ga", 0.3341, 0.6711, 0.9984], ["Ga", 0.3233, 0.1571, 0.9979], ["Ga", 0.489, 0.4919, 0.999], ["Ga", 0.6641, 0.8328, 0.9987], ["Ga", 0.4964, 0.0008, 0.9986], ["Ga", 0.6566, 0.3313, 0.999], ["Ga", 0.8386, 0.6639, 0.9974], ["Ga", 0.8263, 0.1657, 0.0012], ["N", 0.1679, 0.6654, 0.0143], ["N", 0.3306, 0.9983, 0.0144], ["N", 0.1616, 0.1631, 0.0142], ["N", 0.3281, 0.5017, 0.0139], ["N", 0.4994, 0.8341, 0.0131], ["N", 0.4894, 0.3276, 0.0133], ["N", 0.6649, 0.6611, 0.0114], ["N", 0.8263, 0.9985, 0.0144], ["N", 0.6593, 0.1669, 0.0137], ["N", 0.8353, 0.4954, 0.0116], ["N", 0.9994, 0.8343, 0.0126], ["N", 0.994, 0.3285, 0.016], ["Ga", 0.1672, 0.6667, 0.0556], ["Ga", 0.3336, 1.0, 0.0554], ["Ga", 0.1667, 0.1637, 0.0563], ["Ga", 0.3352, 0.5032, 0.0563], ["Ga", 0.5004, 0.8343, 0.0549], ["Ga", 0.4985, 0.3321, 0.0549], ["Ga", 0.6673, 0.6664, 0.0542], ["Ga", 0.832, 0.9995, 0.0556], ["Ga", 0.6645, 0.1664, 0.0552], ["Ga", 0.8335, 0.4994, 0.0543], ["Ga", 0.9999, 0.8329, 0.0548], ["Ga", 0.997, 0.3329, 0.0572], ["N", 0.0, 0.5, 0.0694], ["N", 0.1667, 0.8333, 0.0694], ["N", 0.0, 0.0, 0.0694], ["N", 0.1667, 0.3333, 0.0694], ["N", 0.3333, 0.6667, 0.0694], ["N", 0.3333, 0.1667, 0.0694], ["N", 0.5, 0.5, 0.0694], ["N", 0.6667, 0.8333, 0.0694], ["N", 0.5, 0.0, 0.0694], ["N", 0.6667, 0.3333, 0.0694], ["N", 0.8333, 0.6667, 0.0694], ["N", 0.8333, 0.1667, 0.0694], ["Ga", 0.0, 0.5, 0.1113], ["Ga", 0.1667, 0.8333, 0.1113], ["Ga", 0.0, 0.0, 0.1113], ["Ga", 0.1667, 0.3333, 0.1113], ["Ga", 0.3333, 0.6667, 0.1113], ["Ga", 0.3333, 0.1667, 0.1113], ["Ga", 0.5, 0.5, 0.1113], ["Ga", 0.6667, 0.8333, 0.1113], ["Ga", 0.5, 0.0, 0.1113], ["Ga", 0.6667, 0.3333, 0.1113], ["Ga", 0.8333, 0.6667, 0.1113], ["Ga", 0.8333, 0.1667, 0.1113], ["N", 0.1667, 0.6667, 0.125], ["N", 0.3333, 1.0, 0.125], ["N", 0.1667, 0.1667, 0.125], ["N", 0.3333, 0.5, 0.125], ["N", 0.5, 0.8333, 0.125], ["N", 0.5, 0.3333, 0.125], ["N", 0.6667, 0.6667, 0.125], ["N", 0.8333, 1.0, 0.125], ["N", 0.6667, 0.1667, 0.125], ["N", 0.8333, 0.5, 0.125], ["N", 0.0, 0.8333, 0.125], ["N", 1.0, 0.3333, 0.125], ["Ga", 0.1667, 0.6667, 0.167], ["Ga", 0.3333, 1.0, 0.167], ["Ga", 0.1667, 0.1667, 0.167], ["Ga", 0.3333, 0.5, 0.167], ["Ga", 0.5, 0.8333, 0.167], ["Ga", 0.5, 0.3333, 0.167], ["Ga", 0.6667, 0.6667, 0.167], ["Ga", 0.8333, 1.0, 0.167], ["Ga", 0.6667, 0.1667, 0.167], ["Ga", 0.8333, 0.5, 0.167], ["Ga", 0.0, 0.8333, 0.167], ["Ga", 1.0, 0.3333, 0.167], ["N", 0.0, 0.5, 0.1807], ["N", 0.1667, 0.8333, 0.1807], ["N", 0.0, 0.0, 0.1807], ["N", 0.1667, 0.3333, 0.1807], ["N", 0.3333, 0.6667, 0.1807], ["N", 0.3333, 0.1667, 0.1807], ["N", 0.5, 0.5, 0.1807], ["N", 0.6667, 0.8333, 0.1807], ["N", 0.5, 0.0, 0.1807], ["N", 0.6667, 0.3333, 0.1807], ["N", 0.8333, 0.6667, 0.1807], ["N", 0.8333, 0.1667, 0.1807], ["Ga", 0.0, 0.5, 0.2226], ["Ga", 0.1667, 0.8333, 0.2226], ["Ga", 0.0, 0.0, 0.2226], ["Ga", 0.1667, 0.3333, 0.2226], ["Ga", 0.3333, 0.6667, 0.2226], ["Ga", 0.3333, 0.1667, 0.2226], ["Ga", 0.5, 0.5, 0.2226], ["Ga", 0.6667, 0.8333, 0.2226], ["Ga", 0.5, 0.0, 0.2226], ["Ga", 0.6667, 0.3333, 0.2226], ["Ga", 0.8333, 0.6667, 0.2226], ["Ga", 0.8333, 0.1667, 0.2226], ["N", 0.1667, 0.6667, 0.2363], ["N", 0.3333, 1.0, 0.2363], ["N", 0.1667, 0.1667, 0.2363], ["N", 0.3333, 0.5, 0.2363], ["N", 0.5, 0.8333, 0.2363], ["N", 0.5, 0.3333, 0.2363], ["N", 0.6667, 0.6667, 0.2363], ["N", 0.8333, 1.0, 0.2363], ["N", 0.6667, 0.1667, 0.2363], ["N", 0.8333, 0.5, 0.2363], ["N", 0.0, 0.8333, 0.2363], ["N", 1.0, 0.3333, 0.2363], ["H", 0.3333, 1.0, 0.2582], ["H", 0.1667, 0.1667, 0.2582], ["H", 0.3333, 0.5, 0.2582], ["H", 0.5, 0.8333, 0.2582], ["H", 0.6667, 0.6667, 0.2582], ["H", 0.6667, 0.1667, 0.2582], ["H", 0.8333, 0.5, 0.2582], ["H", 0.0, 0.8333, 0.2582], ["H", 1.0, 0.3333, 0.2582], ["O", 0.381, 0.9143, 0.7946], ["Pr", 0.7427, 0.7567, 0.7941], ["Pr", 0.0526, 0.893, 0.9366], ["O", 0.4427, 0.1968, 0.7196], ["Pr", 0.4194, 0.7303, 0.8805], ["O", 0.6493, 0.1385, 0.9101], ["O", 0.8199, 0.1834, 0.9629], ["Al", 0.046, 0.3974, 0.7252], ["O", 0.7111, 0.356, 0.6388], ["O", 0.8739, 0.673, 0.6404], ["O", 0.9453, 0.2751, 0.8144], ["O", 0.6919, 0.2902, 0.7512], ["Al", 0.0867, 0.1041, 0.8348], ["O", 0.344, 0.687, 0.9582], ["Pr", 0.2141, 0.0424, 0.7801], ["O", 0.0924, 0.1568, 0.7995], ["O", 0.7237, 0.4004, 0.8294], ["Al", 0.1577, 0.1916, 0.8951], ["Pr", 0.493, 0.2614, 0.8355], ["O", 0.1531, 0.058, 0.7073], ["O", 0.225, 0.5293, 0.8924], ["O", 0.466, 0.2185, 0.7884], ["Pr", 0.2599, 0.671, 0.7696], ["Pr", 0.6539, 0.6438, 0.9383], ["O", 0.5121, 0.5685, 0.7891], ["O", 0.8618, 0.9603, 0.6883], ["Pr", 0.0932, 0.1619, 0.666], ["Al", 0.294, 0.2162, 0.7192], ["O", 0.1557, 0.3801, 0.6422], ["O", 0.6993, 0.2393, 0.6891], ["O", 0.6721, 0.917, 0.8826], ["Al", 0.7907, 0.861, 0.8687], ["O", 0.7279, 0.7913, 0.7416], ["O", 0.0068, 0.2685, 0.6986], ["O", 0.6843, 0.0086, 0.7247], ["O", 0.468, 0.8124, 0.7504], ["Pr", 0.9058, 0.3752, 0.6633], ["O", 0.7643, 0.5718, 0.7753], ["O", 0.1782, 0.8127, 0.9615], ["O", 0.0064, 0.3061, 0.7582], ["O", 0.3164, 0.1774, 0.6419], ["Al", 0.3981, 0.5436, 0.8172], ["O", 0.0511, 0.4687, 0.9624], ["O", 0.2155, 0.5411, 0.7229], ["O", 0.4204, 0.4432, 0.8448], ["O", 0.8524, 0.8324, 0.902], ["O", 0.0495, 0.6847, 0.8545], ["Al", 0.4968, 0.903, 0.8186], ["Al", 0.3358, 0.8613, 0.6541], ["O", 0.6737, 0.8345, 0.641], ["Al", 0.0278, 0.8196, 0.6529], ["O", 0.4697, 0.9928, 0.9596], ["Al", 0.4514, 0.4411, 0.8824], ["Pr", 0.7234, 0.7113, 0.6748], ["Pr", 0.6799, 0.0074, 0.6728], ["O", 0.2835, 0.1208, 0.9599], ["O", 0.8583, 0.6658, 0.9577], ["Pr", 0.2359, 0.4522, 0.9372], ["Pr", 0.0252, 0.3816, 0.8666], ["O", 0.6335, 0.3377, 0.9594], ["Al", 0.1977, 0.9198, 0.7064], ["Al", 0.7437, 0.3618, 0.717], ["O", 0.0288, 0.5999, 0.7706], ["Pr", 0.9157, 0.0387, 0.7338], ["O", 0.6702, 0.834, 0.9592], ["Al", 0.8243, 0.1043, 0.828], ["Al", 0.6425, 0.0637, 0.8771], ["O", 0.4942, 0.9965, 0.6401], ["Pr", 0.5153, 0.2986, 0.6695], ["Pr", 0.3312, 0.5437, 0.6796], ["O", 0.2146, 0.8848, 0.7426], ["O", 0.5705, 0.3778, 0.8842], ["Pr", 0.9378, 0.6981, 0.7411], ["O", 0.9716, 0.0078, 0.9612], ["O", 0.1727, 0.0371, 0.8966], ["O", 0.271, 0.2524, 0.7538], ["O", 0.1333, 0.2326, 0.8602], ["O", 0.0353, 0.2273, 0.9129], ["O", 0.5272, 0.5152, 0.6466], ["Pr", 0.811, 0.5629, 0.8647], ["O", 0.7427, 0.7212, 0.8454], ["O", 0.325, 0.3365, 0.6921], ["Pr", 0.8447, 0.4058, 0.7882], ["O", 0.5193, 0.6073, 0.8976], ["O", 0.4874, 0.9835, 0.8534], ["O", 0.3274, 0.7012, 0.6432], ["O", 0.896, 0.4467, 0.893], ["Pr", 0.2193, 0.8915, 0.8652], ["Pr", 0.8403, 0.3758, 0.9379], ["O", 0.2081, 0.0445, 0.8323], ["O", 0.2272, 0.4722, 0.8018], ["O", 0.8575, 0.1683, 0.6411], ["O", 0.6762, 0.983, 0.8088], ["O", 0.179, 0.8342, 0.6374], ["O", 0.7895, 0.1746, 0.858], ["O", 0.3348, 0.9143, 0.6889], ["O", 0.0118, 0.9591, 0.6387], ["O", 0.43, 0.719, 0.8286], ["O", 0.9001, 0.0002, 0.842], ["Al", 0.5964, 0.8206, 0.729], ["O", 0.3285, 0.8537, 0.9082], ["Pr", 0.5357, 0.4084, 0.7576], ["Pr", 0.8082, 0.0313, 0.9303], ["Pr", 0.5035, 0.0443, 0.7477], ["O", 0.9287, 0.4577, 0.714], ["O", 0.3234, 0.3226, 0.9065], ["O", 0.5423, 0.7407, 0.6951], ["Pr", 0.4617, 0.1832, 0.9284], ["Al", 0.3337, 0.8337, 0.9458], ["O", 0.9706, 0.8945, 0.768], ["Al", 0.0887, 0.3076, 0.7907], ["O", 0.4503, 0.4848, 0.9606], ["O", 0.0323, 0.795, 0.6901], ["O", 0.6885, 0.4865, 0.7097]]}, "definitions": "The barrier for holes is the channel's valence edge less the insulator's, and that for electrons is the insulator's conduction edge less the channel's. By our own rule, the glass's valence edge passes over one filled level for every 20 anions, which in oxides usually puts it 0.2 to 0.7 eV under the highest, and with nitrogen can put it further. Its conduction edge passes over up to as many empty levels that are spread over fewer than ten atoms.", "run_times": ["r²SCAN and HSE06 on the channel's crystal in our DFT code (4 atoms): 11 s on 16 vCPUs (Intel Xeon).", "melt, quench and vibrations of the glass with PET-MAD, 6 runs (100 atoms): 1,958 to 5,308 s each on 4 vCPUs (AMD EPYC).", "r²SCAN relaxation of the glass in our DFT code, 6 runs (100 atoms): 185 to 759 s each on 16 vCPUs (AMD EPYC, Intel Xeon).", "levels of the glass in our DFT code, once with HSE06 and twice with dielectric-dependent PBE0, 6 runs (100 atoms): 222 to 476 s each on 16 vCPUs (AMD EPYC, Intel Xeon).", "melt and quench of the insulator on the channel with PET-MAD, 10 runs (282 atoms): 1,151 to 1,733 s each on 16 vCPUs (AMD EPYC).", "r²SCAN relaxation of the stack in our DFT code, 10 runs (372 atoms): 466 to 1,408 s each on 16 vCPUs (AMD EPYC, Intel Xeon)."]}